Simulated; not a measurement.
{"step": "MoOF* → MoF* + O*", "face": "Mo(111)", "about": "Part of a network of reactions for the thermal atomic layer deposition of Mo on itself. The slab was cut from the crystal at rev-vdW-DF2's lattice (a = 3.149 Å), and is 9.7 Å thick, with its lowest 50% of atoms held. In rev-vdW-DF2 its surface energy is 8% above that of the lowest face that was tried, (110). In rev-vdW-DF2's tests of this slab with Cl, CO and an adatom, a finer k-mesh than the energies' moved an energy of adsorption by up to 0.03 eV (1.5%), a wider cell (where the site was the same) by 0.010 eV (0.6%), and more held layers by 0.06 eV (3.7%), where the percentages are of those energies' mean size.", "method": "Plane-wave PAW DFT in our DFT code. rev-vdW-DF2 made the structures and vibrations, from starts that learned potentials proposed, and r²SCAN+rVV10, optB88-vdW and RPBE are single points on those structures. optB88-vdW is close kin to rev-vdW-DF2, so their agreement shows little, and RPBE has no dispersion, so it binds large fragments too weakly. A star marks what is adsorbed. Each fragment is alone in its cell on a clean face, where a film that grows is crowded and rough. Energies are electronic, with no zero-point energy unless they say so. The slab is Mo84, with its lowest 42 atoms held, in a cell of 1.20 nm² by 25 Å, with a dipole correction. Its k-mesh is 2×2 shifted for structures and 3×3 shifted for energies, which are extrapolated from a Gaussian smearing of 0.2 eV. Each energy had a search for lower electronic states. rev-vdW-DF2's also tested for a magnet, and the other methods have spin only where it found one. Wavenumbers are with the slab held still, so by the reduced mass the stretch of a bond to one of its atoms is too low, by up to about half where that atom is much the lighter. Reactants and products are each at their lowest found, and apart, from runs that aren't among those timed here. Atoms count as bonded within 1.22 times the sum of their covalent radii plus 0.1 Å, and hollows of different stacking aren't told apart.", "search": "The learned potential PET-MAD began 18 scans and 40 guesses with the bonds half made, and refined the lowest, which it also tried at 24 other places. Another learned potential climbed from 32 copies of the lowest tops. DFT tried 3 of the lowest paths, and a lower one may exist. Moves between sites and conformers are taken to be faster than the step. One calculator jumped between all these structures, which is the likely cause of any warning on its trajectory's energy.", "known_errors": ["Against 15 barriers of small molecules on Ru, Rh, Ir and NiAl, derived from measurements (three are those of functionals that match molecular beams, one of them RPBE), the mean absolute error was 0.41 eV (46% of the mean size) in rev-vdW-DF2, 0.50 (55%) in r²SCAN+rVV10, 0.35 (39%) in optB88-vdW and 0.16 (18%) in RPBE. On average rev-vdW-DF2 put the 7 from the gas 0.56 eV (77%) too low, the 5 splittings on the surface 0.29 eV (31%) too low and the 3 recombinations 0.28 eV (22%) too high. In rev-vdW-DF2, 29 differences between them of over 0.2 eV (0.87 on average) were 58% off, and 86% had the right sign. So rev-vdW-DF2 missed our pass mark (0.2 eV and 25%, with differences under 50% off and 85% right in sign). RPBE met it. Trends between faces are barely tested. No measured case had a halogen, a precursor or a large ligand, or was on Mo or a silicide.", "In all 26 whole reactions that were checked against tabulated enthalpies (of metal halides, carbonyls and RuO₄), all four methods put the way from the gaseous precursor to the film too far uphill, by a mean 1.6 to 1.9 eV a molecule (47% to 57% of the mean size). Their spread doesn't show this error, and how it's shared among the steps is unknown.", "A random 162 steps were searched again on PET-MAD alone, about three times as hard and from another seed. In rev-vdW-DF2 its top was over 0.1 eV lower (about 14% of a typical barrier) in 24, and that much higher in 11. Only 10 of the lower ones were converged saddles that lead to the products, and those were at most 0.5 eV lower.", "As a test of the program alone, VASP made r²SCAN+rVV10 single points on the same structures for 1099 steps of smaller fragments without spin. Its barriers differed from our DFT code's by a mean 0.004 eV (0.6% of their mean size), and by at most 0.03."], "outcome": "The top is a saddle that was converged on DFT's forces, with a negative curvature along its mode. DFT relaxations from its two sides gave the structures before and after it. Those could stop at 0.05 eV/Å, so either may be a shelf and no true minimum.", "top_above_the_reactants_eV": {"rev-vdW-DF2": 0.81, "r²SCAN+rVV10": 0.88, "optB88-vdW": 0.8, "RPBE": 0.75, "range": "0.13 eV, 16% of their mean size (0.08 eV without RPBE)"}, "reaction_energy_eV": {"rev-vdW-DF2": 0.16, "r²SCAN+rVV10": 0.18, "optB88-vdW": 0.17, "RPBE": 0.24, "range": "0.08 eV, 43% of their mean size (0.02 eV without RPBE)", "signs": "agree"}, "rates": {"about": "By transition-state theory, at kT/h over the highest in free energy of the top and the two sides, with no tunnelling, diffusion or count of equivalent paths. Where two fragments meet, a constant is per site, and is to be multiplied by both coverages. The adsorbate's atoms vibrate harmonically on a rigid slab, with imaginary modes and those under 50 cm⁻¹ raised to that, which understates the entropy of what is loosely bound.", "°C": [200, 300, 400], "forward": {"rev-vdW-DF2_zero_point_change_to_the_top_eV": -0.03, "rev-vdW-DF2_prefactor_over_the_top_at_300_°C_per_s": "7.8e+12", "log10_rate_constant_per_s": {"rev-vdW-DF2": [4.5, 6.0, 7.1], "r²SCAN+rVV10": [3.7, 5.4, 6.5], "optB88-vdW": [4.7, 6.1, 7.2], "RPBE": [5.2, 6.6, 7.5], "range": [1.5, 1.2, 1.0], "range_without_RPBE": [1.0, 0.7, 0.7]}}, "backward": {"rev-vdW-DF2_zero_point_change_to_the_top_eV": -0.02, "rev-vdW-DF2_prefactor_over_the_top_at_300_°C_per_s": "6.3e+12", "log10_rate_constant_per_s": {"rev-vdW-DF2": [6.0, 7.2, 8.1], "r²SCAN+rVV10": [5.5, 6.8, 7.7], "optB88-vdW": [6.4, 7.5, 8.3], "RPBE": [7.6, 8.5, 9.2], "range": [2.1, 1.7, 1.5], "range_without_RPBE": [0.9, 0.7, 0.6]}}}, "in_rev-vdW-DF2": {"apart": {"MoOF*": "Mo to 7 Mo; F to 1 Mo; O to 2 Mo", "MoF*": "Mo to 7 Mo; F to 1 Mo", "O*": "O to 4 Mo"}, "along_the_path": {"before": {"eV_against_the_top_on_the_structures_mesh": -0.49, "parting_Mo1–O3_Å": 2.05, "bonded": "Mo to 7 Mo; F to 1 Mo; O to 2 Mo"}, "top": {"eV_against_the_top_on_the_structures_mesh": 0.0, "parting_Mo1–O3_Å": 2.96, "bonded": "Mo to 7 Mo; F to 1 Mo; O to 2 Mo"}, "after": {"eV_against_the_top_on_the_structures_mesh": -0.43, "parting_Mo1–O3_Å": 3.64, "bonded": "Mo to 7 Mo; F to 1 Mo; O to 4 Mo"}}, "at_the_top": {"bonds_to_the_slab_Å": {"Mo1–Mo(s)": [2.44, 2.56, 2.73, 2.73, 2.98, 3.04, 3.06], "F2–Mo(s)": [2.11], "O3–Mo(s)": [2.0, 2.01]}, "own_bonds_Å": {"Mo1–F2": 2.12}, "bader_charge_e": -1.47, "bader_charges_e": {"Mo1": 0.28, "F2": -0.7, "O3": -1.04}, "work_function_eV": {"clean": 4.27, "with_it": 4.55}, "d_band_centre_of_the_bonded_atoms_when_clean_eV": -0.17, "largest_move_of_a_slab_atom_Å": 0.18, "wavenumbers_cm-1": "98i 105 134 138 207 234 259 427 515", "structure_Å": "Mo1 0.00 0.00 0.87; F2 -1.15 -1.33 2.06; O3 1.88 -2.29 1.04; Mo(s) 0.06 -0.05 -1.56; Mo(s) 0.85 -2.50 -0.67; Mo(s) 1.80 1.91 -0.66; Mo(s) -2.49 0.45 -0.70; Mo(s) 2.55 -0.63 0.14; Mo(s) -1.70 -2.00 0.14; Mo(s) -0.77 2.32 0.10"}}, "run_times": ["a search for a fragment's poses with the learned potential PET-MAD (87 atoms): 467 s on 16 vCPUs (Intel Xeon).", "a search for a step's saddles with the learned potential PET-MAD (87 atoms): 1,555 s on 16 vCPUs (Intel Xeon).", "rev-vdW-DF2 search for a saddle and its ends in our DFT code, with the learned potential PET-MAD choosing the steps, 2 runs (87 atoms): 504 to 1,537 s each on 16 vCPUs (AMD EPYC).", "rev-vdW-DF2 relaxation of a slab in our DFT code (84 atoms): 71 s on 16 vCPUs (Intel Xeon).", "rev-vdW-DF2 single point on a slab in our DFT code, with a search for lower electronic states, 3 runs (84 to 87 atoms): 55 to 929 s each on 16 vCPUs (AMD EPYC, Intel Xeon).", "r²SCAN+rVV10 single point on a slab in our DFT code, with a search for lower electronic states, 2 runs (84 to 87 atoms): 183 to 214 s each on 16 vCPUs (AMD EPYC).", "optB88-vdW single point on a slab in our DFT code, with a search for lower electronic states, 2 runs (84 to 87 atoms): 81 to 120 s each on 16 vCPUs (AMD EPYC, Intel Xeon).", "RPBE single point on a slab in our DFT code, with a search for lower electronic states, 2 runs (84 to 87 atoms): 75 to 168 s each on 16 vCPUs (AMD EPYC, Intel Xeon).", "searches for saddles and their ends with a learned potential, and not DFT (87 atoms): 20 s on one shared H100.", "rev-vdW-DF2 force constants of an adsorbate by finite differences in our DFT code (87 atoms): 517 s on 16 vCPUs (Intel Xeon)."]}